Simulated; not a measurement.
{"formula": "SrLaIr4", "space_group": "F-43m", "property": "Bader charges", "method": {"name": "r²SCAN, with Bader's analysis of the density", "program": "our DFT code", "known_error": "In our tests on over 100 crystals, our DFT code's and VASP's mean charges of an element differed by 0.01 e in the median, and by about 0.3 e at most, in perchlorates, where our DFT code's match a calculation with all the electrons."}, "notes": ["A Bader charge is not an oxidation state: in a salt it's usually smaller, and in an alloy it also counts how the atoms share the space.", "Our own script averages the atoms' charges, and gives any maximum of the density on a bond between two like atoms of a non-metal or metalloid to those atoms.", "Electrons between the atoms, as in an electride, count as an atom's unless the density has a maximum there.", "The values leave out spin–orbit coupling."], "caution": "The crystal's structure or ground state is in some doubt; see the notes after the results.", "structure": {"cell": {"a": 7.701}, "sites": [["Sr", "4a", 0, 0, 0], ["La", "4c", 0.25, 0.25, 0.25], ["Ir", "16e", 0.6251, 0.6251, 0.6251]], "relaxed_in": "r²SCAN", "starting_structure": "a calculated one from the Alexandria database"}, "values": {"mean_charges_e": {"Sr": 1.31, "La": 1.54, "Ir": -0.71}, "mean_basin_volumes_Å3": {"Sr": 15.4, "La": 19.0, "Ir": 19.9}}, "ground_state": {"method": "r²SCAN", "program": "our DFT code", "energy_above_hull_meV_per_atom": 17, "magnetic_order": "ferromagnetic", "kind_of_order_is_decided_in_this_method": false}, "notes_on_the_results": {"notes": ["The remaining notes are on the crystal's structure and ground state.", "The magnetic order is undecided, since the lowest states are too close to rank with confidence. DFT often gives a metal weak moments that the real one lacks, so this one's may not be real.", "The moments vanish in a run with spin–orbit coupling, so the magnetic order that is given may exist only without it."]}, "run_times": {"this_property": ["Our DFT code, r²SCAN single point with Bader charges (6 atoms, 9×9×9 k-mesh, spin-polarised): 45 s on 4 vCPUs (AMD EPYC)."]}}